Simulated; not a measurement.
{"formula": "NbNi2TeSe2", "space_group": "P2_1/m", "property": "band gap", "method": {"name": "HSE06, without phonons or spin–orbit coupling, but for the values that name the coupling", "program": "dft", "known_error": "In our tests HSE06 closed several narrow gaps, of up to 0.3 eV, and an optical one of 0.75 eV. A zero can also be false where the real crystal has a lower symmetry."}, "notes": ["The calculation keeps the crystal's symmetry, so it could miss a gap that needs orbitals or charges to order, or atoms to pair."], "values": {"band_gap_eV": 0.0, "band_gap_with_spin_orbit_eV": 0.0}, "structure": {"cell": {"a": 7.343, "b": 3.685, "c": 9.777, "beta": 107.32}, "sites": [["Ni", "2e", 0.0419, 0.25, 0.4303], ["Ni", "2e", 0.5867, 0.25, 0.0882], ["Nb", "2e", 0.2144, 0.25, 0.7093], ["Te", "2e", 0.7183, 0.25, 0.5052], ["Se", "2e", 0.5631, 0.25, 0.841], ["Se", "2e", 0.9308, 0.25, 0.171]], "relaxed_in": "r²SCAN+rVV10", "starting_structure": "a calculated one from the Open Quantum Materials Database"}, "ground_state": {"method": "r²SCAN+rVV10", "program": "dft", "energy_above_hull_meV_per_atom": 25, "band_gap_eV": 0.0, "band_gap_with_spin_orbit_eV": 0.0, "magnetic_order": "none"}, "notes_on_the_results": {"notes": ["When HSE06 is made self-consistent with spin–orbit coupling, there is still no gap."]}, "run_times": {"this_property": ["HSE06 single point with band energies (12 atoms, 70 k-points, bands at 12 k-points): 68 s on 16 vCPUs (AMD EPYC).", "HSE06 single point (12 atoms, 70 k-points): 50 s on 16 vCPUs (AMD EPYC).", "r²SCAN+SOC single point with band energies (12 atoms, 120 k-points, with a search for the band edges over many further k-points): 27 s on 16 vCPUs (AMD EPYC).", "HSE06+SOC single point with band energies (12 atoms, 70 k-points, bands at 2 k-points): 5.1 min on 32 vCPUs (AMD EPYC).", "r²SCAN single point (12 atoms, 36 k-points): 10 s on 4 vCPUs (AMD EPYC).", "r²SCAN single point (12 atoms, 336 k-points): 14 s on 16 vCPUs (AMD EPYC).", "r²SCAN single point with band energies (12 atoms, 168 k-points, bands at 270 k-points): 21 s on 16 vCPUs (AMD EPYC).", "Together these used 3.5 vCPU-hours."]}}